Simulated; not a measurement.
{"formula": "Ti5CuSn3", "space_group": "P6_3/mcm", "property": "magnetic ground state among collinear orders", "method": {"name": "r²SCAN", "program": "dft", "known_error": "On metals with no moment on V to Ni or in an f shell in our tests, it told rightly whether a magnet has a net moment or is an antiferromagnet in 4 of 7, gave moments to 7 of 18 that have no magnetic order, and made weak magnets' moments several times too large. Its competing phases and elements may have used any of our builds. Put on one zero, their energies agreed within 0.13 meV per atom in nine of ten, but about one magnetic run in fifty ended in another state."}, "notes": ["The moments are spins alone, and a site's is that within a sphere whose radius is about 0.4 of its atom's shortest bond.", "A label such as Ti1 counts that element's sites, in the structure's order.", "The values with spin–orbit coupling rest on a further run, with no atom moved and the spins started along c. All the others leave it out.", "r²SCAN can give a metal moments that are too large, or that the real one lacks, and can choose the wrong order."], "caution": "Some of these results are doubtful; see the notes after them.", "structure": {"cell": {"a": 8.164, "c": 5.563}, "sites": [["Ti", "4d", "1/3", "2/3", 0], ["Ti", "6g", 0.2671, 0, 0.25], ["Cu", "2b", 0, 0, 0], ["Sn", "6g", 0.6168, 0, 0.25]], "relaxed_in": "r²SCAN", "starting_structure": "a calculated one from the Materials Project"}, "values": {"magnetic_order": "ferromagnetic", "kind_of_order_is_decided_in_this_method": true, "net_moment_μB_per_formula_unit": 2.38, "magnetisation_T": 0.17, "site_moments_μB": {"Ti1": 0.65, "Ti2": 0.18}, "spin_polarisation_at_fermi_level_percent": -9, "with_spin_orbit": {"sizes_of_spin_moments_μB": {"Ti": {"from": 0.18, "to": 0.65}}, "net_spin_moment_μB_per_formula_unit": 2.39}, "without_it_on_the_same_k_points": {"sizes_of_spin_moments_μB": {"Ti": {"from": 0.18, "to": 0.65}}, "net_spin_moment_μB_per_formula_unit": 2.39}, "list_of_orders": [{"order": "parallel spins", "energy_meV_per_magnetic_atom": 0}, {"order": "spins opposed in half of the Ti1–Ti1 pairs at 2.78 Å, 3/4 of the Ti1–Ti2 pairs at 3.33 Å and 1/3 of the Ti1–Ti1 pairs at 4.71 Å (0.2 to 0.5 μB on only 4/5 of the Ti)", "energy_meV_per_magnetic_atom": 10.9}, {"order": "parallel spins (0.2 to 0.5 μB on only 4/5 of the Ti)", "energy_meV_per_magnetic_atom": 11.6}, {"order": "spins opposed in none of the Ti1–Ti1 pairs at 2.78 Å, 3/4 of the Ti1–Ti2 pairs at 3.33 Å and 1/3 of the Ti1–Ti1 pairs at 4.71 Å (0.2 to 0.7 μB on only 4/5 of the Ti)", "energy_meV_per_magnetic_atom": 17.4}]}, "ground_state": {"method": "r²SCAN", "program": "dft", "energy_above_hull_meV_per_atom": 0}, "notes_on_the_results": {"notes": ["By their coarse meshes of k-points, the list's energies can be several meV off.", "The polarisation is averaged over about 0.1 eV, and is negative since it favours the minority spin.", "This is the lowest state found from 13 collinear starts. The list's distances and energies, per magnetic atom, are from rougher runs with fewer k-points, on the structure relaxed from parallel spins. An order that turns over less often, as with two layers up and two down, or unevenly, as with one spin in four, lies closer to parallel spins, at +6.8 meV per magnetic atom with the full k-points, but isn't counted as the best other state. At least one more order whose period is longer than the shortest in its direction lies closer too, and isn't counted either. The list leaves out further states, from +12.0 up. The atoms that count as magnetic here are 2/5 of the Ti."]}}